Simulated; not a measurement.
{"formula": "ScOs2", "space_group": "P6_3/mmc", "property": "relaxed structure and ground state", "method": {"name": "r²SCAN+D3", "program": "dft", "in_general": "The crystal is relaxed with density functional theory in a plane-wave PAW code, using r²SCAN+D3, with spin. That is r²SCAN, a meta-GGA functional, with the D3(BJ) correction for dispersion forces. DFT starts from a learned potential's guess (PET-MAD or PET-OMat) where that lies near the starting structure, and from the starting structure too where the guess goes far. A few collinear magnetic orders are tried wherever a moment survives, and the relaxation keeps the starting symmetry unless such an order lowers it. All this is at 0 K, for perfectly ordered crystals, without zero-point energy, spin–orbit coupling or a Hubbard U. D3 adds an attraction between pairs of atoms, whose strength goes by their elements and their numbers of neighbours. It is used with Becke–Johnson damping and without its three-body term. D4 has one, but its pair terms differ too, since they depend on charges and have other fitted numbers. In the binding between layers, chains or molecules, that difference outweighed the triples in about half of 38 crystals that we compared. For some elements the pairs' strength can change abruptly with the number of neighbours, which put steps of up to 75 meV per atom in the energies of their measured crystals as we scaled the cells. Such steps turned up with Cr, Mn, Fe, Co, Ni, Ge, Mo, Tc, Ru, Pd, In, Sn, W, Re, Tl and Pb, though seldom with some of them."}, "values": {"volume_Å3_per_atom": 16.35, "density_g_per_cm3": 14.4, "formation_energy_eV_per_atom": -0.419, "band_gap_eV": 0.0, "magnetic_order": "none"}, "structure": {"cell": {"a": 5.168, "c": 8.48}, "sites": [["Sc", "4f", "1/3", "2/3", 0.0671], ["Os", "2a", 0, 0, 0], ["Os", "6h", 0.8266, 0.6532, 0.25]], "relaxed_in": "r²SCAN+D3", "starting_structure": "a calculated one from the Materials Project", "before_relaxation": {"space_group": "P6_3/mmc", "cell": {"a": 5.177, "c": 8.597}, "sites": [["Sc", "4f", "1/3", "2/3", 0.067], ["Os", "2a", 0, 0, 0], ["Os", "6h", 0.8272, 0.6544, 0.25]]}}, "notes_on_the_results": {"notes": ["Relaxed ScOs₂: space group P6_3/mmc, 12 atoms in the primitive cell, 16.35 Å³ per atom, 14.40 g/cm³", "Neighbours: Sc has 12 Os (6 at 3.01, 3 at 3.04 and 3 at 3.05 Å) and 4 Sc (1 at 3.10 and 3 at 3.19 Å). Os1 has 6 Os at 2.63 Å and 6 Sc at 3.04 Å [icosahedron]. Os2 has 6 Os (2 at 2.48, 2 at 2.63 and 2 at 2.69 Å) and 6 Sc (4 at 3.01 and 2 at 3.05 Å) [icosahedron].", "Formation energy: −0.419 eV per atom, from hcp Sc (space group P6_3/mmc, ferromagnetic in r²SCAN+D3, unlike the real metal; the moments lower it by about 40 meV per atom) and hcp Os (space group P6_3/mmc).", "Magnetism: no moments. No lower state came from starting with parallel or opposed spins.", "Band gap (r²SCAN+D3): none, so it is a metal. The density of states at the Fermi level, averaged over about 0.1 eV, is 0.86 per eV per atom."]}, "run_times": {"this_calculation": ["r²SCAN+D3 single point, 14 runs (12 atoms): from 6 s (245 k-points, light settings) to 23 s (245 k-points, spin-polarised, light settings) on 4 vCPUs (AMD EPYC), summing to 2.9 min.", "r²SCAN+D3 single point, 4 runs (spin-polarised, light settings): from 12 s (12 atoms, 245 k-points) to 33 s (24 atoms, 120 k-points) on 16 vCPUs (AMD EPYC), summing to 79 s.", "r²SCAN+D3 relaxation, 2 runs (12 atoms): 6 s (245 k-points, 7 steps) and 12 s (600 k-points, 5 steps) on 16 vCPUs (AMD EPYC).", "r²SCAN+D3 single point with band energies (12 atoms, 320 k-points, bands at 125 k-points): 9 s on 16 vCPUs (AMD EPYC).", "s-dftd3, D3 dispersion energies at several volumes (12 atoms): 1 s on 4 vCPUs (AMD EPYC).", "Together these used 40 vCPU-minutes."]}}